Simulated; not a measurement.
{"formula": "ScNbO4", "space_group": "C2/m", "property": "electric field gradients and quadrupole couplings", "method": {"name": "r²SCAN", "program": "dft", "known_error": "In our tests on 74 crystals, 83 quadrupole couplings of various elements lay typically 10% from the measured ones, and within 25% four times in five, though small ones can be far off."}, "notes": ["The gradients are for atoms at rest. Vzz is the tensor's principal value of largest size. A coupling is the size of eQVzz/h, for the isotope's tabulated quadrupole moment Q (Stone, IAEA, INDC(NDS)-0833, 2021). A site's number counts its element's sites in the structure's order.", "The remaining notes are on the crystal's structure and ground state.", "In a wide-gap oxide of Ti, V, Nb, Ta, Mo or W, the gap in r²SCAN is typically 0 to 15% below the measured edge of absorption, by our tests."], "caution": "Some of these results are doubtful; see the notes after them.", "structure": {"cell": {"a": 12.87, "b": 3.901, "c": 6.855, "beta": 107.11}, "sites": [["Sc", "4i", 0.1982, 0, 0.3022], ["Nb", "4i", 0.1015, 0, 0.7195], ["O", "4i", 0.0517, 0, 0.3658], ["O", "4i", 0.1358, 0, 0.9945], ["O", "4i", 0.25, 0, 0.6445], ["O", "4i", 0.3698, 0, 0.3013]], "relaxed_in": "r²SCAN", "starting_structure": "a calculated one from the Open Quantum Materials Database"}, "values": {"sites": {"Sc": {"Vzz_1e21_V_per_m2": -0.88, "asymmetry": 0.92, "isotope": "45Sc", "quadrupole_coupling_size_MHz": 4.69, "highest_NQR_line_MHz": 0.913}, "Nb": {"Vzz_1e21_V_per_m2": 1.9, "asymmetry": 0.86, "Vzz_axis": "along c", "isotope": "93Nb", "quadrupole_coupling_size_MHz": 14.7, "highest_NQR_line_MHz": 2.3}, "O1": {"Vzz_1e21_V_per_m2": -1.16, "asymmetry": 0.12, "isotope": "17O", "quadrupole_coupling_size_MHz": 0.718, "highest_NQR_line_MHz": 0.215}, "O2": {"Vzz_1e21_V_per_m2": -0.45, "asymmetry": 0.63, "isotope": "17O", "quadrupole_coupling_size_MHz": 0.281, "highest_NQR_line_MHz": 0.079}, "O3": {"Vzz_1e21_V_per_m2": 1.76, "asymmetry": 0.32, "isotope": "17O", "quadrupole_coupling_size_MHz": 1.09, "highest_NQR_line_MHz": 0.32}, "O4": {"Vzz_1e21_V_per_m2": 3.64, "asymmetry": 0.65, "isotope": "17O", "quadrupole_coupling_size_MHz": 2.25, "highest_NQR_line_MHz": 0.631}}}, "ground_state": {"method": "r²SCAN", "program": "dft", "energy_above_hull_meV_per_atom": 21, "magnetic_order": "none"}, "notes_on_the_results": {"notes": ["By Löwdin's projections, Nb's d orbitals hold 3.03 electrons, and dxy + dx²−y² − (dxz + dyz)/2 − dz² is −0.06, with z along the axis of Vzz. These counts move charge from anions to cations, so they compare only between sites with like neighbours, and to about 0.03 electron. A positive imbalance makes Vzz more positive, but uneven p orbitals, which aren't counted, often outweigh it.", "Where the asymmetry is near 1, Vzz's sign and axis say little.", "The remaining notes are on the crystal's structure and ground state.", "The crystal lies 21 meV per atom above another structure of this formula, one from the Materials Project in space group P2/c."]}, "run_times": {"this_property": ["r²SCAN single point with electric field gradients (12 atoms, 240 k-points): 10 s on 4 vCPUs (AMD EPYC).", "r²SCAN single point (12 atoms, 240 k-points): 18 s on 4 vCPUs (AMD EPYC).", "Together these used 1.9 vCPU-minutes."]}}